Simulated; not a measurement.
{"material": "amorphous Sb₄₂Ge₂₂Se₃₆", "family": "infrared chalcogenide glasses", "design": {"base": "Sb", "second": "Se", "second_percent": 36, "third": "Ge", "third_percent": 22, "fourth": null, "fourth_percent": 0}, "nominal_atomic_percent": {"Ge": 22.0, "Sb": 42.0, "Se": 36.0}, "method": "One cell of this glass, which learned potentials quenched from the melt and DFT then relaxed. One cell's values scatter about the glass's. The melts were cooled under a load, which was chosen to bring six trial glasses near their measured densities. So fast a quench leaves more disorder than a real glass has, and the composition may really crystallise or unmix. VASP then calculated the cells in r²SCAN+rVV10 at one k-point, without spin. A cell counts as relaxed if no force is over 0.15 eV/Å. A learned potential proposes how the ions follow a strain or a field, and directions in which it slides are pinned. That can leave one cell's modulus a fifth too high. The moduli are Voigt's averages, an upper bound. Neighbours are counted within 0.4 Å of the sum of their covalent radii but not across four-membered rings, and their means are over the atoms. The mean bond length averages each kind of bond's median. The formation energy is from the elements' crystals and molecules, whose runs had their own cutoff and k-meshes, with no correction. The electrons' responses are plain r²SCAN's. The spectrum is of independent electrons on a finer mesh, with the empty bands raised by HSE06's shift. Tauc's line is fitted where α is 100,000 to 400,000 per cm. The index is at 1550 nm, from that spectrum alone. The index leaves out the defects' absorption, below the Tauc gap or under 0.25 eV in r²SCAN. A nearly gapless cell's index can be a fifth from the others'.", "check_against_measurements": {"summary": "Against measurements on chalcogenide films and glasses, this method's mean error, and its root-mean-square error in a change, were: density 3% low and 4% (32 cases, and 1 with no value); Young's modulus 14% low and 20% (32 cases); index 7% high and 11% (18 cases); dielectric constant κ 4% high and 24% (8 cases, and 2 with no value); Tauc gap 22% low and 29% (27 cases). Over amorphous materials of all sorts, they were 1% high and 2% for 50 bond lengths, and 1% high and 13% for 53 coordination numbers. Between like materials the Tauc gap did no better than predicting no change. There were too few cases to judge dielectric constant κ. No formation energy or thermal conductivity was compared.", "properties": {"density": {"bar": "met", "least_change_taken_as_resolved": "10%"}, "Young's modulus": {"bar": "missed, with an error in a change of 20%, against a bar of 13% and 44% for predicting no change", "least_change_taken_as_resolved": "22%"}, "refractive index": {"bar": "missed, with an error in a change of 11%, against a bar of 3.5% and 22% for predicting no change", "least_change_taken_as_resolved": "13%"}, "mean bond length": {"bar": "missed, with an error in a change of 2.7% among films, against a bar of 2% and 22% for predicting no change", "least_change_taken_as_resolved": "4%"}, "mean coordination number": {"bar": "missed, with an error in a change of 13% (15% among films), against a bar of 10% and 69% for predicting no change", "least_change_taken_as_resolved": "17%"}}, "failed": {"Tauc gap, between like materials": "an error in a change of 29%, against a bar of 9% and 24% for predicting no change"}}, "atoms_in_the_cell": {"Ge": 22, "Sb": 42, "Se": 36}, "density_g_per_cm3": 5.415, "youngs_modulus_gpa": 29.669, "mean_coordination": 2.98, "mean_bond_length_angstrom": 2.664, "formation_energy_ev_per_atom": -0.034, "bulk_modulus_gpa": 22.115, "shear_modulus_gpa": 11.622, "failures": [], "structure_from_the_learned_potential": {"cubic_cell_side_angstrom": 14.226, "positions_angstrom": {"Ge": [[5.862, 7.479, 4.95], [13.186, 3.631, 11.804], [1.848, 10.144, 2.351], [2.283, 9.313, 5.384], [5.692, 4.885, 7.454], [5.34, 9.133, 10.372], [1.007, 12.985, 0.06], [2.019, 6.752, 5.917], [12.554, 2.137, 5.149], [13.644, 10.59, 9.508], [6.571, 10.056, 8.409], [6.438, 2.454, 10.042], [8.382, 9.362, 13.398], [5.099, 2.818, 3.021], [11.017, 8.267, 3.872], [6.724, 11.797, 12.157], [14.19, 3.437, 8.009], [14.079, 11.155, 13.066], [7.022, 1.484, 3.84], [8.806, 2.931, 9.337], [2.818, 5.167, 9.779], [3.623, 6.272, 7.743]], "Sb": [[9.689, 13.056, 5.916], [7.202, 1.002, 6.441], [9.873, 0.586, 10.457], [4.381, 13.001, 2.791], [2.198, 0.977, 11.921], [10.161, 14.219, 2.862], [4.974, 2.298, 7.778], [9.319, 10.118, 2.886], [11.943, 9.399, 6.184], [7.173, 0.247, 11.629], [13.786, 8.576, 13.784], [2.505, 5.701, 3.496], [12.966, 14.161, 11.265], [7.852, 8.204, 6.955], [5.161, 7.326, 12.446], [12.681, 4.643, 4.107], [1.913, 5.059, 13.823], [0.628, 3.806, 2.391], [3.094, 8.553, 9.121], [4.015, 6.459, 1.076], [0.136, 8.801, 7.704], [7.47, 1.448, 0.048], [9.107, 3.122, 6.667], [8.53, 5.721, 2.767], [13.801, 5.712, 6.561], [12.377, 12.131, 5.335], [13.384, 6.872, 9.889], [7.012, 6.43, 9.149], [10.927, 2.508, 13.288], [3.628, 12.414, 7.309], [9.398, 5.348, 10.4], [3.823, 2.995, 13.288], [10.638, 6.156, 0.616], [10.232, 8.85, 8.466], [5.055, 4.586, 11.192], [14.186, 1.159, 13.765], [1.755, 1.571, 3.918], [12.836, 7.231, 2.138], [9.741, 12.33, 8.722], [9.926, 14.147, 14.175], [3.553, 3.55, 5.018], [1.795, 7.06, 11.35]], "Se": [[4.273, 13.937, 5.242], [6.977, 12.384, 8.638], [6.941, 10.959, 0.217], [12.219, 5.834, 12.214], [1.474, 11.507, 6.278], [3.892, 9.906, 3.503], [11.644, 3.685, 1.257], [6.466, 5.076, 5.196], [12.665, 12.539, 8.596], [8.52, 3.559, 13.066], [1.169, 11.154, 11.023], [11.019, 1.345, 6.824], [4.561, 11.147, 11.401], [11.977, 12.112, 12.489], [0.318, 9.199, 3.877], [8.392, 10.808, 5.277], [12.682, 0.624, 3.296], [1.837, 3.011, 9.446], [9.023, 2.489, 3.071], [12.244, 9.078, 10.836], [3.642, 1.255, 1.849], [7.625, 7.108, 13.226], [3.211, 13.298, 13.471], [2.08, 8.972, 0.312], [12.322, 3.1, 9.503], [7.054, 7.892, 2.833], [6.97, 13.602, 2.671], [10.479, 9.143, 0.158], [9.919, 6.412, 4.89], [5.792, 4.429, 1.384], [4.747, 10.159, 6.786], [0.264, 1.512, 6.494], [1.194, 12.456, 2.399], [8.459, 10.374, 11.235], [10.875, 6.263, 8.389], [11.586, 11.564, 2.836]]}}, "structure_relaxed_by_dft": {"cubic_cell_side_angstrom": 14.31, "positions_angstrom": {"Ge": [[5.848, 7.647, 4.924], [13.384, 3.71, 11.904], [1.889, 10.282, 2.265], [2.681, 9.475, 5.188], [5.668, 5.058, 7.445], [5.472, 9.054, 10.401], [1.326, 12.902, 14.195], [1.801, 7.005, 5.99], [12.716, 1.965, 5.341], [13.711, 10.621, 9.678], [6.54, 10.09, 8.373], [6.609, 2.686, 10.092], [8.367, 9.3, 13.536], [5.075, 2.937, 3.012], [11.109, 8.436, 3.904], [6.629, 11.818, 12.444], [0.165, 2.943, 8.304], [14.218, 11.091, 13.254], [7.021, 1.579, 3.775], [8.984, 3.014, 9.455], [2.847, 5.022, 9.795], [3.483, 6.272, 7.732]], "Sb": [[9.607, 13.19, 5.835], [7.291, 1.133, 6.418], [9.393, 0.513, 10.701], [4.286, 13.241, 2.69], [3.118, 0.592, 11.845], [10.181, 0.068, 2.824], [5.131, 2.417, 7.81], [9.368, 10.238, 2.881], [11.969, 9.592, 6.271], [6.567, 0.418, 11.641], [13.809, 8.51, 14.012], [2.39, 5.766, 3.616], [12.655, 14.157, 11.317], [7.881, 8.342, 6.809], [5.305, 7.388, 12.569], [12.681, 4.525, 4.698], [1.996, 4.974, 13.839], [0.398, 3.837, 2.753], [3.07, 8.353, 9.387], [3.937, 6.479, 1.15], [0.149, 9.027, 7.642], [7.476, 1.628, 14.2], [9.284, 3.181, 6.766], [8.643, 5.878, 2.845], [14.274, 5.243, 6.98], [12.351, 12.281, 5.319], [13.263, 6.912, 9.35], [7.207, 6.512, 8.976], [11.144, 2.549, 13.476], [3.377, 12.789, 7.205], [9.622, 5.474, 10.55], [4.076, 3.04, 13.287], [10.639, 6.334, 0.689], [10.142, 9.329, 8.584], [5.153, 4.737, 11.181], [0.499, 0.87, 13.105], [1.771, 1.608, 4.054], [12.92, 7.239, 2.229], [9.621, 12.553, 8.742], [9.88, 14.304, 14.178], [3.576, 3.634, 5.079], [1.607, 6.664, 11.443]], "Se": [[4.459, 14.074, 5.226], [7.02, 12.404, 8.79], [6.678, 10.545, 0.311], [12.024, 5.689, 12.034], [1.545, 11.637, 5.816], [4.08, 10.18, 3.189], [11.665, 3.796, 1.312], [6.386, 5.223, 5.152], [13.125, 12.852, 9.043], [8.821, 3.681, 13.097], [1.181, 10.813, 11.224], [11.108, 1.289, 6.953], [4.551, 11.002, 11.437], [12.123, 12.181, 12.919], [0.483, 9.238, 3.821], [8.308, 10.972, 5.232], [12.704, 0.736, 3.274], [2.102, 2.688, 9.698], [9.056, 2.553, 2.996], [12.015, 9.253, 10.689], [3.492, 1.479, 1.847], [7.739, 6.977, 13.332], [3.689, 13.136, 13.806], [2.054, 8.992, 0.269], [12.554, 2.753, 9.724], [7.162, 8.039, 2.827], [6.871, 13.837, 2.459], [10.485, 9.27, 0.245], [9.973, 6.63, 4.955], [5.805, 4.598, 1.436], [4.43, 10.412, 7.219], [0.349, 1.171, 6.605], [1.092, 12.562, 2.251], [8.387, 10.36, 11.43], [10.812, 6.516, 8.344], [11.689, 11.672, 2.861]]}}, "run_times": ["melt and quench on a learned NEP in LAMMPS, and an anneal on PET-MAD-S 1.6, 6 runs (100 atoms): 1,089 to 1,386 s each on 4 vCPUs (AMD EPYC, Intel Xeon).", "r²SCAN+rVV10 relaxation in VASP, 6 runs (100 atoms): 462 to 1,206 s each on 16 vCPUs (AMD EPYC, Intel Xeon).", "r²SCAN response to a field in VASP (100 atoms): 6,659 s on 16 vCPUs (Intel Xeon).", "r²SCAN+rVV10 elastic constants in VASP, 6 runs (100 atoms): 709 to 1,329 s each on 16 vCPUs (AMD EPYC, Intel Xeon).", "HSE06 levels in VASP, 4 runs (100 atoms): 132 to 287 s each on 16 vCPUs (AMD EPYC, Intel Xeon).", "r²SCAN optical spectrum in VASP, 4 runs (100 atoms): 482 to 905 s each on 16 vCPUs (AMD EPYC, Intel Xeon).", "r²SCAN response to a field in VASP, with no result, 3 runs: 70 to 108 s each on 16 vCPUs (AMD EPYC)."]}